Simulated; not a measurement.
{"subject": "Diffusion of one Ag adatom on Al(100)", "series": ["Adatoms on Al(100), in which the adatom changes", "Ag adatoms on metals' fcc (100) faces, in which the substrate's metal changes"], "substrate": "The cell has Al₈₀ and one adatom, in 11.28 × 11.28 Å at 90°, and is 23.5 Å high. It was cut from the fcc crystal (a = 3.990 Å in r²SCAN+rVV10), with close-packed rows along x, and its lowest 32 atoms are held. The clean slab was relaxed in each semilocal method, also from one random shake, which found nothing lower by over 0.02 eV. No other reconstruction was tried, whatever the real face does.", "method": {"r²SCAN+rVV10": "Plane-wave PAW in the DFT code, with a cutoff of 450 eV (the middle of a smooth one), 3 × 3 k-points centred on Γ, Gaussian smearing of 0.15 eV extrapolated to zero, and a dipole correction. Sites and saddles were run without spin, unless a test of each found a lower magnetic state. Each site and saddle is converged to 0.03 eV/Å on DFT's own forces, and each saddle's DFT curvature along its path is negative or nearly zero, unless a doubt says otherwise. Forces had an SCF tolerance of 1e-6 eV an atom, which is looser than the default. Each energy had the default, and the program's search for lower electronic states.", "PBEsol": "Converged in the same way at its own lattice constant (+0.6%), with a cutoff of 420 eV. Its points began at r²SCAN+rVV10's, and it had no search of its own for other sites or paths.", "RPBE": "Converged in the same way at its own lattice constant (+1.9%), with a cutoff of 420 eV. Its points began at r²SCAN+rVV10's, and it had no search of its own for other sites or paths.", "search": "The learned potential PET-MAD-S v1.6.0, corrected to this case's 15 r²SCAN+rVV10 points, proposed the structures. From 4 unlike places it found 1 site and traced 1 path between sites, and 2 exchanges with one surface atom, of which DFT followed the lowest if it came within about 0.6 eV of the hops. Every energy here is DFT's, but which sites a saddle joins, and the stability of each point in other directions, rest on that corrected potential.", "left_out": "The energies have no zero-point or thermal part, and no spin–orbit coupling. The cell is neutral, and the surface has no defects but those named."}, "known_errors": ["Against 87 measured barriers on flat faces, mostly of metals, r²SCAN+rVV10's median error is 26% (0.08 eV), more often too high than too low, which misses our mark of 20%. Between cases that share an adatom or a substrate and differ by over 0.1 eV, it has the right order in 169 of 186 pairs, with a mean error of 47% of the mean difference. The measurements have errors too, and those of different laboratories sometimes differ severalfold. On the 67 that all three have, the median errors are 25% in r²SCAN+rVV10, 26% in PBEsol and 19% in RPBE.", "Against 26 measured adsorption energies of metal atoms, nearly all on metals, r²SCAN+rVV10's median error is 26% (0.53 eV; always guessing the measured median gives 15%), and it binds too strongly in 21. That misses our mark of 10%.", "A harder search from other starts, begun on another potential, was made for 24 random cases of this sort. It changed none of 31 barriers by over 0.03 eV, and 2 more had a value in only one of the searches. Rearranged structures are only met by chance, and it met one over 0.1 eV below the usual search's lowest in 1 of those cases. In one its lowest site was 1.6 eV (20%) higher.", "In 15 random cases on flat metals, two more layers with a finer k-mesh and more vacuum changed barriers by a mean of 0.01 eV (2% of their mean size) and at most 0.03 eV, and adsorption energies by a mean of 0.04 eV (1% or less of their mean size) and at most 0.14 eV. In 1 case the larger cell gave no barrier. In one more the two cells' lowest sites were unlike structures, 2.8 eV apart.", "In 11 random cases on flat metals, a wider cell changed barriers by a mean of 0.01 eV (3% of their mean size) and at most 0.07 eV, and adsorption energies by a mean of 0.04 eV (1% of their mean size) and at most 0.11 eV. In one more the two cells' lowest sites were unlike structures, 1.1 eV apart."], "meanings": "An adsorption energy is from the clean slab and the free atom, and is negative where the atom binds. A barrier for hopping is the highest saddle on the lowest route that was found from the adatom's lowest site to a copy of it, less that site's energy. A structure counts as rearranged, and not as a site, if an atom of the slab has left its place, or if the adatom lies over 2 Å below where it would touch the slab from above (by covalent radii). In an exchange the adatom takes a surface atom's place, and that atom becomes the adatom. Its barrier also counts from the lowest site.", "energies_eV": {"barrier for hopping, in the easiest direction": {"r²SCAN+rVV10": 0.651, "PBEsol": 0.674, "RPBE": 0.49}, "barrier for exchange with a surface atom": {"r²SCAN+rVV10": 0.497, "PBEsol": 0.4, "RPBE": 0.477}, "adsorption energy": {"r²SCAN+rVV10": -2.911, "PBEsol": -3.027, "RPBE": -2.167}}, "agreement_between_methods": ["The barrier for hopping spans 0.184 eV among these 3 methods, or 30% of their mean size.", "The adsorption energy spans 0.860 eV among these 3 methods, or 32% of their mean size.", "Of the easiest hop and exchange, exchange is lower in r²SCAN+rVV10 and PBEsol, while the two lie within 0.02 eV in RPBE.", "They agree on the sign of each energy that more than one of them gives."], "rates_per_second": {"about": "At 25, 100, 250 and 400 °C, for crossing one copy of that saddle from the site that its barrier counts from, by transition-state theory with no tunnelling or recrossing. Every method takes r²SCAN+rVV10's prefactors, which treat the adatom alone, on a held slab, as a quantum harmonic oscillator. The prefactors haven't been checked against measurements, and an error of 0.1 eV in a barrier changes a rate 49-fold at 25 °C and 5.6-fold at 400 °C.", "hopping, in the easiest direction": {"prefactor": "3.0e12, 3.0e12, 3.0e12, 3.0e12 (from vibrations of 3.0, 3.0 and 3.2 THz at the site, and 2.6 and 3.7 THz across the saddle)", "r²SCAN+rVV10": "3.0e1, 4.9e3, 1.6e6, 4.0e7", "PBEsol": "1.2e1, 2.4e3, 9.7e5, 2.7e7", "RPBE": "1.6e4, 7.3e5, 5.7e7, 6.4e8", "fastest_over_slowest": "1.3e3, 3.1e2, 59, 24"}, "exchange with a surface atom": {"prefactor": "3.0e12, 3.0e12, 3.0e12, 3.0e12 (assumed to be that for hopping in the easiest direction, so these rates may be tenfold off or more)", "r²SCAN+rVV10": "1.2e4, 5.8e5, 4.9e7, 5.7e8", "PBEsol": "5.2e5, 1.2e7, 4.2e8, 3.0e9", "RPBE": "2.6e4, 1.1e6, 7.6e7, 8.1e8", "fastest_over_slowest": "44, 20, 8.6, 5.3"}}, "routes_in_r²SCAN+rVV10": {"barrier for hopping, in the easiest direction": "Routes of this height span the whole plane. On the corrected potential one of them has 1 move, of 2.8 Å, and advances by (0.0, -2.8) Å.", "barrier for exchange with a surface atom": "On the corrected potential the Al atom that is pushed out ends 3.9 Å from where the adatom was."}, "sites_and_saddles_in_r²SCAN+rVV10": {"lowest site": {"place": "a fourfold hollow", "nearest_neighbours_A": "4 Al at 2.58", "height_over_the_clean_slab's_outermost_atom_A": 1.45, "most_displaced_atom_of_the_slab": "Al, by 0.14 Å", "adatom's_Hirshfeld_moment_muB": 0.0, "change_in_the_work_function_eV": -0.15, "atoms_around_the_adatom_A": "Ag 0.00 0.00 0.00; Al 1.51 1.51 -1.45; Al -1.51 -1.51 -1.45; Al -1.51 1.51 -1.45; Al 1.51 -1.51 -1.45; Al 0.00 0.00 -3.46"}, "saddle of the hop": {"energy_over_the_lowest_site_eV": 0.651, "place": "a bridge", "nearest_neighbours_A": "2 Al at 2.49", "height_over_the_clean_slab's_outermost_atom_A": 1.85, "most_displaced_atom_of_the_slab": "Al, by 0.18 Å", "adatom's_Hirshfeld_moment_muB": 0.0, "change_in_the_work_function_eV": -0.33, "adatom's_rough_share_of_the_motion_along_the_path": 0.94, "atoms_around_the_adatom_A": "Ag 0.00 0.00 0.00; Al -1.57 0.00 -1.94; Al 1.57 0.00 -1.94; Al -1.41 2.83 -1.84; Al 1.41 2.84 -1.84; Al 1.41 -2.84 -1.84; Al -1.41 -2.84 -1.84; Al 0.00 1.41 -3.88; Al 0.00 -1.41 -3.88"}, "saddle of the exchange": {"energy_over_the_lowest_site_eV": 0.497, "nearest_neighbours_A": "1 Al at 2.53, 1 Al at 2.54, 1 Al at 2.55, 1 Al at 2.63, 1 Al at 2.92", "height_over_the_clean_slab's_outermost_atom_A": 0.27, "most_displaced_atom_of_the_slab": "Al, by 1.82 Å, with its neighbours 2 Al at 2.55, 1 Ag at 2.55, 1 Al at 2.73 Å", "adatom's_Hirshfeld_moment_muB": 0.0, "change_in_the_work_function_eV": -0.08, "adatom's_rough_share_of_the_motion_along_the_path": 0.7, "atoms_around_the_adatom_A": "Ag 0.00 0.00 0.00; Al 2.38 -0.85 -0.21; Al -0.85 2.38 -0.21; Al -1.72 -1.72 0.79; Al 0.76 0.76 -2.40; Al 2.05 2.06 -0.27; Al 0.77 -2.08 -2.26; Al -2.09 0.78 -2.26; Al -2.06 -2.06 -2.21; Al -3.69 -0.52 -0.29; Al -0.52 -3.69 -0.29"}, "end of the exchange": {"nearest_neighbours_A": "1 Al at 2.61, 1 Al at 2.69, 2 Al at 2.73, 2 Al at 2.79, 1 Al at 2.80, 2 Al at 3.09", "height_over_the_clean_slab's_outermost_atom_A": -0.15, "most_displaced_atom_of_the_slab": "Al, by 2.39 Å, with its neighbours 2 Al at 2.60, 1 Ag at 2.61, 1 Al at 2.62 Å", "place": "in the place of the atom that it pushed out", "adatom's_Hirshfeld_moment_muB": 0.0, "change_in_the_work_function_eV": -0.1, "atoms_around_the_adatom_A": "Ag 0.00 0.00 0.00; Al -1.48 -1.48 1.55; Al 1.33 1.33 -1.93; Al 2.73 -0.10 0.15; Al -0.10 2.73 0.15; Al 1.33 -1.55 -1.90; Al -1.55 1.33 -1.90; Al -1.54 -1.54 -1.75; Al 0.03 -3.09 0.19; Al -3.09 0.03 0.19; Al 2.72 2.72 0.15; Al -0.12 -0.12 -3.89; Al 2.76 -2.94 0.15; Al -2.94 2.76 0.15"}}, "clean_surface": {"work_function_eV": {"r²SCAN+rVV10": 4.42, "PBEsol": 4.35, "RPBE": 4.24}}, "free_atom": {"moment_muB": {"r²SCAN+rVV10": 1.0, "PBEsol": 1.0, "RPBE": 1.0}}, "run_times": ["r²SCAN+rVV10 relaxation of a bulk metal in the DFT code (1 atoms): 7 s on 8 vCPUs (AMD EPYC).", "r²SCAN+rVV10 relaxation of a clean slab (80 atoms): 103 s on 16 vCPUs (AMD EPYC).", "search for sites and paths on the learned potential PET-MAD-S v1.6.0 (81 atoms): 167 s on 8 vCPUs (AMD EPYC).", "r²SCAN+rVV10 single points that steer the search in the DFT code, 2 runs (81 atoms): 75 to 117 s each on 16 vCPUs (Intel Xeon).", "search for sites and paths on the learned potential PET-MAD-S v1.6.0, corrected to the DFT points so far, 2 runs (81 atoms): 197 to 279 s each on 8 vCPUs (AMD EPYC).", "r²SCAN+rVV10 points that settle a minimum, and its search for lower states, in the DFT code, 2 runs (81 atoms): 172 to 230 s each on 16 vCPUs (AMD EPYC, Intel Xeon).", "r²SCAN+rVV10 points that settle a saddle, and its search for lower states, in the DFT code, 2 runs (81 atoms): 144 to 178 s each on 16 vCPUs (AMD EPYC).", "r²SCAN+rVV10 single point of a clean slab, with the search for lower states, in the DFT code (80 atoms): 111 s on 16 vCPUs (AMD EPYC).", "r²SCAN+rVV10 states of a free atom in the DFT code (1 atoms): 28 s on 8 vCPUs (AMD EPYC).", "r²SCAN+rVV10 single points for the adatom's vibrations in the DFT code, 2 runs (81 atoms): 133 to 139 s each on 16 vCPUs (AMD EPYC 9755, Intel Xeon 6975P-C).", "PBEsol relaxation of a bulk metal in the DFT code (1 atoms): 5 s on 8 vCPUs (AMD EPYC).", "PBEsol relaxation of a clean slab, 2 runs (80 atoms): 9 to 56 s each on 16 vCPUs (AMD EPYC).", "PBEsol single point of a clean slab, with the search for lower states, in the DFT code (80 atoms): 77 s on 16 vCPUs (AMD EPYC).", "PBEsol states of a free atom in the DFT code (1 atoms): 9 s on 8 vCPUs (AMD EPYC).", "PBEsol points that settle a minimum, and its search for lower states, in the DFT code (81 atoms): 192 s on 16 vCPUs (AMD EPYC).", "PBEsol points that settle a saddle, and its search for lower states, in the DFT code, 2 runs (81 atoms): 117 to 130 s each on 16 vCPUs (AMD EPYC, Intel Xeon).", "RPBE relaxation of a bulk metal in the DFT code (1 atoms): 6 s on 8 vCPUs (AMD EPYC).", "RPBE relaxation of a clean slab, 2 runs (80 atoms): 12 to 65 s each on 16 vCPUs (AMD EPYC).", "RPBE single point of a clean slab, with the search for lower states, in the DFT code (80 atoms): 87 s on 16 vCPUs (AMD EPYC).", "RPBE states of a free atom in the DFT code (1 atoms): 10 s on 8 vCPUs (AMD EPYC).", "RPBE points that settle a minimum, and its search for lower states, in the DFT code (81 atoms): 75 s on 16 vCPUs (AMD EPYC).", "RPBE points that settle a saddle, and its search for lower states, in the DFT code, 2 runs (81 atoms): 104 to 163 s each on 16 vCPUs (AMD EPYC, Intel Xeon)."]}